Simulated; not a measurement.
{"material": "amorphous Co₆₂B₂₉C₉", "nominal_atomic_percent": {"B": 29.0, "C": 9.0, "Co": 62.0}, "how_its_cells_were_made": "The learned potential PET-OMat-S 1.0 cooled 4 melts of about 100 atoms (starting temperature 2300 to 2400 K) at 64 to 66 K/ps, with its pressure corrected to DFT's, to 45% of their starting temperature, and then to 300 K in a few ps. VASP, in r²SCAN at one k-point, with collinear spin from a ferromagnetic start, then relaxed each glass's atoms and volume at 0 K. So fast a quench leaves more disorder than a real glass has, and the composition may really crystallise or unmix.", "cell": "Number 3 of 4. One cell's values scatter about the glass's.", "atoms_in_the_cell": {"B": 29, "C": 9, "Co": 61}, "structure": {"method": "A learned potential's quench, relaxed in r²SCAN by VASP.", "cubic_cell_side_angstrom": 9.51, "positions_angstrom": {"B": [[7.39, 5.73, 0.74], [1.64, 6.04, 9.26], [1.12, 0.85, 0.27], [0.04, 3.61, 4.81], [4.46, 9.05, 4.9], [5.74, 1.87, 4.06], [5.25, 3.94, 3.61], [7.98, 2.56, 2.77], [9.43, 7.88, 1.24], [1.43, 0.93, 3.72], [1.97, 3.0, 7.74], [6.0, 0.75, 1.08], [2.24, 5.89, 7.45], [0.44, 3.83, 1.01], [4.29, 8.92, 8.03], [2.82, 2.96, 6.1], [1.22, 5.03, 4.06], [7.83, 3.33, 8.34], [7.04, 6.71, 5.35], [5.98, 8.46, 1.64], [3.82, 6.89, 6.87], [8.18, 0.37, 8.19], [4.8, 5.76, 3.36], [7.63, 1.73, 1.25], [0.77, 7.57, 9.25], [4.78, 1.06, 8.64], [7.3, 5.1, 6.17], [2.49, 6.41, 3.35], [7.87, 6.21, 3.55]], "C": [[1.74, 0.35, 6.78], [0.04, 7.42, 5.82], [6.22, 2.02, 5.61], [3.27, 8.73, 1.94], [4.45, 5.88, 0.57], [4.85, 4.36, 7.84], [2.89, 3.14, 1.86], [6.71, 7.38, 7.88], [8.43, 0.23, 5.29]], "Co": [[7.86, 5.33, 8.28], [8.0, 3.72, 0.79], [1.99, 2.77, 0.28], [0.98, 1.99, 6.23], [3.28, 4.96, 9.0], [3.7, 4.98, 6.53], [1.61, 2.94, 3.65], [9.34, 2.06, 8.64], [1.91, 7.48, 1.44], [5.78, 5.89, 7.34], [5.79, 4.42, 9.5], [8.77, 3.72, 6.65], [0.55, 9.17, 8.09], [0.38, 6.61, 7.49], [0.28, 9.14, 2.71], [4.63, 3.0, 5.39], [7.34, 3.47, 4.56], [4.37, 9.12, 0.53], [0.76, 9.16, 5.33], [5.57, 8.01, 6.38], [1.75, 6.69, 5.38], [1.43, 4.39, 6.11], [2.4, 0.89, 1.9], [4.76, 0.2, 3.0], [2.57, 8.54, 3.66], [7.67, 7.39, 1.92], [6.34, 3.53, 7.0], [3.23, 4.67, 4.2], [6.03, 7.52, 3.73], [0.66, 4.36, 8.51], [8.31, 8.0, 4.39], [5.92, 6.96, 0.17], [9.08, 4.34, 2.95], [4.26, 4.51, 1.86], [6.7, 1.89, 9.0], [0.13, 1.97, 1.77], [7.26, 0.35, 2.67], [3.96, 2.8, 7.87], [7.81, 1.52, 6.58], [8.93, 5.72, 5.19], [2.78, 7.56, 8.58], [6.1, 2.64, 2.24], [2.97, 1.16, 5.03], [3.98, 6.96, 4.8], [6.66, 5.07, 2.54], [3.15, 8.7, 6.38], [5.68, 5.27, 5.01], [8.07, 8.48, 6.72], [0.42, 6.71, 3.12], [8.56, 0.13, 0.59], [6.55, 0.17, 4.95], [9.43, 5.84, 0.82], [8.22, 7.58, 9.01], [4.26, 7.08, 2.0], [1.89, 4.86, 1.95], [9.05, 1.63, 4.22], [3.9, 2.45, 3.23], [5.01, 0.91, 6.66], [6.32, 9.11, 8.5], [4.33, 2.12, 0.76], [2.66, 0.79, 8.33]]}}, "density": {"method": "The volume that VASP's r²SCAN gave after the learned potential's quench.", "known_error": "Against 31 measured amorphous metals it was 3% high on average, and its root-mean-square error in a change was 9%.", "g_per_cm3": 7.76}}